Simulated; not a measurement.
{"step": "IrI3* → IrI2* + I*", "face": "IrAl(110)", "about": "Part of a network of reactions for the thermal atomic layer deposition of IrAl on itself. The slab was cut from the crystal at rev-vdW-DF2's lattice (a = 3.006 Å), and is 6.5 Å thick, with its lowest 50% of atoms held and Al and Ir outermost. In rev-vdW-DF2 it had the lowest surface energy, by only 1 to 3%, of 8 endings of 5 low-index faces that aren't polar, each in its smallest cell, at chemical potentials midway between those of the film's equilibria with its two neighbouring solids. In rev-vdW-DF2's tests of this slab with Cl, CO and an adatom, a finer k-mesh than the energies' moved an energy of adsorption by up to 0.04 eV (2.2%), a wider cell (where the site was the same) by 0.02 eV (1.0%), and more held layers by 0.08 eV (4.1%), where the percentages are of those energies' mean size.", "method": "Plane-wave PAW DFT in our DFT code. rev-vdW-DF2 made the structures and vibrations, from starts that learned potentials proposed, and r²SCAN+rVV10, optB88-vdW and RPBE are single points on those structures. optB88-vdW is close kin to rev-vdW-DF2, so their agreement shows little, and RPBE has no dispersion, so it binds large fragments too weakly. A star marks what is adsorbed. Each fragment is alone in its cell on a clean face, where a film that grows is crowded and rough. Energies are electronic, with no zero-point energy unless they say so. The slab is Al32Ir32, with its lowest 32 atoms held, in a cell of 1.02 nm² by 22.5 Å, with a dipole correction. Its k-mesh is 2×2 shifted for structures and 3×3 for energies, which are extrapolated from a Gaussian smearing of 0.2 eV. Each energy had a search for lower electronic states. rev-vdW-DF2's also tested for a magnet, and the other methods have spin only where it found one. Wavenumbers are with the slab held still, so by the reduced mass the stretch of a bond to one of its atoms is too low, by up to about half where that atom is much the lighter. Reactants and products are each at their lowest found, and apart, from runs that aren't among those timed here. Atoms count as bonded within 1.22 times the sum of their covalent radii plus 0.1 Å, and hollows of different stacking aren't told apart.", "search": "The learned potential PET-MAD began 18 scans and 40 guesses with the bonds half made, and refined the lowest, which it also tried at 24 other places. Another learned potential climbed from 32 copies of the lowest tops. DFT tried 3 of the lowest paths, and a lower one may exist. Moves between sites and conformers are taken to be faster than the step. One calculator jumped between all these structures, which is the likely cause of any warning on its trajectory's energy.", "known_errors": ["Against 15 barriers of small molecules on Ru, Rh, Ir and NiAl, derived from measurements (three are those of functionals that match molecular beams, one of them RPBE), the mean absolute error was 0.41 eV (46% of the mean size) in rev-vdW-DF2, 0.50 (55%) in r²SCAN+rVV10, 0.35 (39%) in optB88-vdW and 0.16 (18%) in RPBE. On average rev-vdW-DF2 put the 7 from the gas 0.56 eV (77%) too low, the 5 splittings on the surface 0.29 eV (31%) too low and the 3 recombinations 0.28 eV (22%) too high. In rev-vdW-DF2, 29 differences between them of over 0.2 eV (0.87 on average) were 58% off, and 86% had the right sign. So rev-vdW-DF2 missed our pass mark (0.2 eV and 25%, with differences under 50% off and 85% right in sign). RPBE met it. Trends between faces are barely tested. No measured case had a halogen, a precursor or a large ligand, or was on Mo or a silicide.", "In all 26 whole reactions that were checked against tabulated enthalpies (of metal halides, carbonyls and RuO₄), all four methods put the way from the gaseous precursor to the film too far uphill, by a mean 1.6 to 1.9 eV a molecule (47% to 57% of the mean size). Their spread doesn't show this error, and how it's shared among the steps is unknown.", "A random 162 steps were searched again on PET-MAD alone, about three times as hard and from another seed. In rev-vdW-DF2 its top was over 0.1 eV lower (about 14% of a typical barrier) in 24, and that much higher in 11. Only 10 of the lower ones were converged saddles that lead to the products, and those were at most 0.5 eV lower.", "As a test of the program alone, VASP made r²SCAN+rVV10 single points on the same structures for 1099 steps of smaller fragments without spin. Its barriers differed from our DFT code's by a mean 0.004 eV (0.6% of their mean size), and by at most 0.03."], "outcome": "The top is a saddle that was converged on DFT's forces, with a negative curvature along its mode. DFT relaxations from its two sides gave the structures before and after it. Those could stop at 0.05 eV/Å, so either may be a shelf and no true minimum.", "top_above_the_reactants_eV": {"rev-vdW-DF2": 0.07, "r²SCAN+rVV10": 0.08, "optB88-vdW": 0.04, "RPBE": 0.05, "range": "0.04 eV, of values near zero (0.04 eV without RPBE)"}, "reaction_energy_eV": {"rev-vdW-DF2": -0.39, "r²SCAN+rVV10": -0.49, "optB88-vdW": -0.41, "RPBE": -0.54, "range": "0.15 eV, 33% of their mean size (0.10 eV without RPBE)", "signs": "agree"}, "rates": {"about": "By transition-state theory, at kT/h over the highest in free energy of the top and the two sides, with no tunnelling, diffusion or count of equivalent paths. Where two fragments meet, a constant is per site, and is to be multiplied by both coverages. The adsorbate's atoms vibrate harmonically on a rigid slab, with imaginary modes and those under 50 cm⁻¹ raised to that, which understates the entropy of what is loosely bound.", "°C": [200, 300, 400], "forward": {"rev-vdW-DF2_zero_point_change_to_the_top_eV": 0.0, "rev-vdW-DF2_prefactor_over_the_top_at_300_°C_per_s": "1.8e+12", "log10_rate_constant_per_s": {"rev-vdW-DF2": [11.6, 11.7, 11.8], "r²SCAN+rVV10": [11.5, 11.6, 11.7], "optB88-vdW": [11.9, 11.9, 12.0], "RPBE": [11.7, 11.8, 11.9], "range": [0.4, 0.3, 0.3], "range_without_RPBE": [0.4, 0.3, 0.3]}}, "backward": {"rev-vdW-DF2_zero_point_change_to_the_top_eV": -0.01, "rev-vdW-DF2_prefactor_over_the_top_at_300_°C_per_s": "2.4e+12", "log10_rate_constant_per_s": {"rev-vdW-DF2": [7.6, 8.4, 9.0], "r²SCAN+rVV10": [6.4, 7.5, 8.2], "optB88-vdW": [7.6, 8.5, 9.1], "RPBE": [6.2, 7.3, 8.0], "range": [1.4, 1.2, 1.1], "range_without_RPBE": [1.2, 1.0, 0.9]}}}, "in_rev-vdW-DF2": {"apart": {"IrI3*": "Ir to 2 Al and 2 Ir; I to 1 Ir; I to 1 Al and 1 Ir; I to 1 Al and 2 Ir", "IrI2*": "Ir to 2 Al and 2 Ir; I to 1 Ir (×2)", "I*": "I to 1 Al and 2 Ir"}, "along_the_path": {"before": {"eV_against_the_top_on_the_structures_mesh": -0.03, "parting_Ir1–I3_Å": 2.88, "bonded": "Ir to 2 Al and 2 Ir; I to 1 Al and 2 Ir; I to 1 Ir; I to 1 Al and 1 Ir"}, "top": {"eV_against_the_top_on_the_structures_mesh": 0.0, "parting_Ir1–I3_Å": 3.36, "bonded": "Ir to 2 Al and 2 Ir; I to 1 Al and 2 Ir; I to 1 Ir; I to 1 Al and 1 Ir"}, "after": {"eV_against_the_top_on_the_structures_mesh": -0.41, "parting_Ir1–I3_Å": 4.8, "bonded": "Ir to 2 Al and 2 Ir; I to 1 Al and 1 Ir (×2); I to 1 Al and 2 Ir"}}, "at_the_top": {"bonds_to_the_slab_Å": {"Ir1–Al(s)": [2.39, 2.42], "Ir1–Ir(s)": [2.89, 2.91], "I2–Ir(s)": [2.8, 3.12], "I2–Al(s)": [3.23], "I3–Ir(s)": [2.71], "I4–Ir(s)": [2.79], "I4–Al(s)": [3.09]}, "own_bonds_Å": {"Ir1–I2": 2.65, "Ir1–I4": 2.65}, "bader_charge_e": -1.32, "bader_charges_e": {"Ir1": -1.0, "I2": -0.04, "I3": -0.21, "I4": -0.07}, "work_function_eV": {"clean": 5.22, "with_it": 4.86}, "d_band_centre_of_the_bonded_atoms_when_clean_eV": -1.69, "largest_move_of_a_slab_atom_Å": 0.21, "wavenumbers_cm-1": "23i 24 40 46 59 93 99 102 117 121 133 163", "structure_Å": "Ir1 0.00 0.00 1.67; I2 -2.55 -0.27 2.34; I3 -0.05 -3.26 2.49; I4 2.51 0.53 2.36; Al(s) -0.81 -1.27 -0.18; Al(s) 0.85 1.43 -0.10; Ir(s) -1.75 1.32 -0.22; Ir(s) 1.83 -1.21 -0.25; Ir(s) -3.42 -1.12 -0.19; Ir(s) 0.06 -3.68 -0.19; Ir(s) 3.50 1.21 -0.16"}}, "run_times": ["a search for a fragment's poses with the learned potential PET-MAD (68 atoms): 195 s on 16 vCPUs (AMD EPYC).", "a search for a step's saddles with the learned potential PET-MAD (68 atoms): 793 s on 16 vCPUs (Intel Xeon).", "rev-vdW-DF2 search for a saddle and its ends in our DFT code, with the learned potential PET-MAD choosing the steps, 2 runs (68 atoms): 269 to 709 s each on 16 vCPUs (AMD EPYC, Intel Xeon).", "rev-vdW-DF2 relaxation of a slab in our DFT code (64 atoms): 18 s on 16 vCPUs (AMD EPYC).", "rev-vdW-DF2 single point on a slab in our DFT code, with a search for lower electronic states, 3 runs (64 to 68 atoms): 18 to 396 s each on 16 vCPUs (AMD EPYC).", "r²SCAN+rVV10 single point on a slab in our DFT code, with a search for lower electronic states, 2 runs (64 to 68 atoms): 67 to 78 s each on 16 vCPUs (AMD EPYC).", "optB88-vdW single point on a slab in our DFT code, with a search for lower electronic states, 2 runs (64 to 68 atoms): 24 to 79 s each on 16 vCPUs (AMD EPYC, Intel Xeon).", "RPBE single point on a slab in our DFT code, with a search for lower electronic states, 2 runs (64 to 68 atoms): 18 to 33 s each on 16 vCPUs (AMD EPYC).", "searches for saddles and their ends with a learned potential, and not DFT (68 atoms): 6 s on one shared H100.", "rev-vdW-DF2 force constants of an adsorbate by finite differences in our DFT code (68 atoms): 268 s on 16 vCPUs (AMD EPYC)."]}